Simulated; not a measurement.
{"formula": "BaMg3TiN4", "space_group": "Cm", "property": "Raman spectrum", "method": {"name": "harmonic modes at Γ, from force constants, Born charges and Raman tensors by perturbation theory in r²SCAN, with Placzek's formula for a powder's areas at 532 nm and 300 K, off resonance", "program": "The DFT code, with our own scripts for the modes, their symmetries and their areas", "known_error": "In our tests on 40 insulators, half of 110 measured Raman lines were met within 1.4%, and nine in ten within 7%; the line of largest area was the one that is measured strongest in 8 of 10 crystals (whose spectra we took from memory), and no efficiency was set against a measured one."}, "notes": ["Strongest means of largest area. Widths aren't calculated, and a narrow line may stand taller.", "Only a few kinds of bond are examined in naming a mode's motion, so it may also stretch others.", "The remaining notes are on the crystal's structure and ground state.", "The gap in r²SCAN is typically 20 to 30% too narrow, by our tests."], "caution": "Some of these results are doubtful; see the notes after them.", "structure": {"cell": {"a": 11.807, "b": 3.516, "c": 8.434, "beta": 134.28}, "sites": [["Ba", "2a", 0, 0, 0], ["Mg", "2a", 0.1848, 0, 0.5553], ["Mg", "2a", 0.3748, 0, 0.1948], ["Mg", "2a", 0.651, 0, 0.8303], ["Ti", "2a", 0.8204, 0, 0.4572], ["N", "2a", 0.2541, 0, 0.8546], ["N", "2a", 0.4044, 0, 0.6183], ["N", "2a", 0.62, 0, 0.3696], ["N", "2a", 0.7781, 0, 0.1967]], "relaxed_in": "r²SCAN", "starting_structure": "a calculated one, made by putting other elements into a structure from the Materials Project or the Crystallography Open Database and relaxing it with the learned potential PET-OMat"}, "values": {"lines_allowed_by_symmetry": 24, "strongest_line_cm-1": 751, "strongest_line_percent_of_area": 16, "strongest_line_efficiency_1e-9_per_cm_per_sr": 300, "total_efficiency_1e-9_per_cm_per_sr": 1900, "lines": [{"frequency_cm-1": 88, "symmetry": "A″", "area_percent_of_strongest": 14, "kinetic_energy_and_motion": "Ba 56%, Mg 17%"}, {"frequency_cm-1": 124, "symmetry": "A′", "area_percent_of_strongest": 18, "kinetic_energy_and_motion": "Ba 53%, Ti 19%, N 16%"}, {"frequency_cm-1": 135, "symmetry": "A′", "area_percent_of_strongest": 9, "kinetic_energy_and_motion": "Ba 52%, Mg 27%"}, {"frequency_cm-1": 183, "symmetry": "A′", "area_percent_of_strongest": 36, "kinetic_energy_and_motion": "N 55%, Mg 29%, Ti 15%"}, {"frequency_cm-1": 228, "symmetry": "A″", "area_percent_of_strongest": 16, "kinetic_energy_and_motion": "Mg 46%, N 30%, Ti 24%"}, {"frequency_cm-1": 245, "symmetry": "A′", "area_percent_of_strongest": 18, "kinetic_energy_and_motion": "Mg 73%"}, {"frequency_cm-1": 263, "symmetry": "A′", "area_percent_of_strongest": 16, "kinetic_energy_and_motion": "Mg 75%, N 24%"}, {"frequency_cm-1": 290, "symmetry": "A″", "area_percent_of_strongest": "<1", "kinetic_energy_and_motion": "Mg 72%, N 26%"}, {"frequency_cm-1": 305, "symmetry": "A″", "area_percent_of_strongest": 3, "kinetic_energy_and_motion": "Mg 57%, Ti 24%, N 18%"}, {"frequency_cm-1": 316, "symmetry": "A′", "area_percent_of_strongest": 23, "kinetic_energy_and_motion": "Mg 35%, Ti 33%, N 32%"}, {"frequency_cm-1": 327, "symmetry": "A′", "area_percent_of_strongest": 19, "kinetic_energy_and_motion": "Mg 73%, N 26%"}, {"frequency_cm-1": 344, "symmetry": "A′", "area_percent_of_strongest": 38, "kinetic_energy_and_motion": "Mg 63%, N 23%"}, {"frequency_cm-1": 412, "symmetry": "A′", "area_percent_of_strongest": 37, "kinetic_energy_and_motion": "Mg 59%, N 35%"}, {"frequency_cm-1": 445, "symmetry": "A′", "area_percent_of_strongest": 23, "kinetic_energy_and_motion": "N 49%, Mg 46%"}, {"frequency_cm-1": 459, "symmetry": "A′", "area_percent_of_strongest": 66, "kinetic_energy_and_motion": "N 77%, Mg 18%"}, {"frequency_cm-1": 480, "symmetry": "A″", "area_percent_of_strongest": 42, "kinetic_energy_and_motion": "N 73%, Mg 22%; stretches Ti–N"}, {"frequency_cm-1": 484, "symmetry": "A′", "area_percent_of_strongest": 23, "kinetic_energy_and_motion": "N 71%, Mg 18%"}, {"frequency_cm-1": 496, "symmetry": "A″", "area_percent_of_strongest": 6, "kinetic_energy_and_motion": "N 78%, Mg 22%"}, {"frequency_cm-1": 521, "symmetry": "A″", "area_percent_of_strongest": 50, "kinetic_energy_and_motion": "N 75%, Ti 16%; stretches Ti–N"}, {"frequency_cm-1": 538, "symmetry": "A″", "area_percent_of_strongest": 27, "kinetic_energy_and_motion": "N 68%, Mg 32%"}, {"frequency_cm-1": 556, "symmetry": "A′", "area_percent_of_strongest": 9, "kinetic_energy_and_motion": "N 81%"}, {"frequency_cm-1": 572, "symmetry": "A′", "area_percent_of_strongest": 23, "kinetic_energy_and_motion": "N 79%"}, {"frequency_cm-1": 636, "symmetry": "A′", "area_percent_of_strongest": 6, "kinetic_energy_and_motion": "N 80%; stretches Ti–N"}, {"frequency_cm-1": 751, "symmetry": "A′", "area_percent_of_strongest": 100, "kinetic_energy_and_motion": "N 88%; stretches Ti–N"}], "optical_modes_by_where_symmetry_allows_them": {"Raman and infrared": "16A′ + 8A″"}, "mean_electronic_permittivity": 5.87}, "ground_state": {"method": "r²SCAN", "program": "dft", "energy_above_hull_meV_per_atom": 0, "magnetic_order": "none"}, "notes_on_the_results": {"notes": ["The line at 459 cm⁻¹ is 66% as strong as the strongest, so the calculation's error could make them change places.", "In the vibration at 751 cm⁻¹, with the largest move of an atom taken as 0.1 Å, the first-order changes of length include 0.00 to +0.12 Å for Ti–N (1.88 to 2.01 Å long, and changing most at 1.88) and −0.09 to +0.04 Å for Mg–N (2.04 to 2.31 Å long, and changing most at 2.31).", "For the three strongest lines, the sites with at least 15% of the kinetic energy are: N4 (55%) and N3 (26%) in the A′ line at 751 cm⁻¹; N1 (42%) and N2 (20%) in the A′ line at 459 cm⁻¹; N2 (45%), N4 (30%) and Ti (16%) in the A″ line at 521 cm⁻¹. An element's sites are numbered in the structure's order.", "With a least direct gap of only 2.89 eV in r²SCAN, the Raman strengths are rough, and in our test a gap of 1.2 eV gave ZnO the wrong strongest line. They grow fast as a gap narrows, so any error in the gap shows in them, and a laser of 2.33 eV that is near the real gap, or above it, gives other strengths, by resonance.", "Polar modes are given at their transverse frequencies, with only the Raman area that is scattered within about 15 cm⁻¹ of those. Their longitudinal and oblique waves scatter at other frequencies, up to 783 cm⁻¹, and are left out of the lines, the total and the shares.", "A separate calculation of its harmonic spectrum, by frozen waves, found no imaginary mode at its own wavevectors."]}, "run_times": {"this_property": ["r²SCAN DFPT Γ-point phonons, permittivity and Born charges with their ground state (9 atoms, 144 k-points, further k-points of its own for the field's response): 22 s on 16 vCPUs (AMD EPYC).", "r²SCAN DFPT Raman tensors and χ⁽²⁾ with their ground state (9 atoms, 147 k-points, further k-points of its own for the field's response): 51 s on 16 vCPUs (AMD EPYC).", "Together these used 19 vCPU-minutes."]}}